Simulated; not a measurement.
{"formula": "BaSrCu3CmO7", "space_group": "Pmm2", "property": "relaxed structure and formation energy", "method": {"name": "r²SCAN", "program": "dft", "known_error": "On compounds of Pa to Cm in our tests, with or without rVV10, it missed over 50 measured formation enthalpies by 0.07 to 0.08 eV per atom and 147 volumes by 2.2% on average."}, "notes": ["DFT took every step of the relaxation. No distortion of lower symmetry was looked for, except any that an order of spins or orbitals brings, so the crystal may be unstable against one.", "The values with spin–orbit coupling rest on a further run, with no atom moved and the spins started along c. All the others leave it out. With Pa to Cm we haven't tested the coupling's effect on the formation energy against measurement, and it can differ much between functionals and between programs.", "The hull is built from a list of measured and predicted phases of these elements, in the same method. Most of those were relaxed by a learned potential and then loosely by DFT, which in a few left the potential's cell as it was.", "In our tests the cohesive energies of 22 transition metals missed by 0.4 eV per atom on average, and a compound carries its elements' errors in proportion.", "In our tests the cohesive energies of Th to Cm missed by up to 1 eV per atom.", "The density takes Cm's mass number as 247.", "The states at the Fermi level are averaged over about 0.1 eV.", "A label such as Cu1 counts that element's sites, in the structure's order.", "Our list of phases has no other structure of this formula, so none was compared.", "Nearly all the compounds of Cm from which the hull is built are copies of like elements' compounds, so a missing competing phase is likelier than usual.", "r²SCAN binds monovalent Cu in oxides too weakly against divalent Cu and the metal, by about 0.1 eV for each Cu atom in our test against measurement. So it makes Cu₂O unstable against CuO and Cu, though the real one is stable.", "Curium has no stable isotope, so this crystal is radioactive.", "Without a U, r²SCAN can turn an insulating oxide or halide with moments into a metal.", "r²SCAN can give a metal moments that are too large, or that the real one lacks, and can choose the wrong order."], "caution": "Some of these results are doubtful; see the notes after them.", "values": {"formation_energy_eV_per_atom": -1.999, "energy_above_hull_meV_per_atom": 21, "cohesive_energy_eV_per_atom": 5.01, "band_gap_eV": 0.0, "states_at_fermi_level_per_eV_per_atom": 0.28, "unenhanced_sommerfeld_coefficient_mJ_per_K2_per_mol_of_atoms": 0.67, "density_g_per_cm3": 7.54, "volume_Å3_per_atom": 13.13, "magnetic_order": "antiferromagnetic", "kind_of_order_is_decided_in_this_method": true, "net_moment_μB_per_formula_unit": 0.0, "formation_energy_with_spin_orbit_eV_per_atom": -1.998, "band_gap_with_spin_orbit_eV": 0.0, "states_at_fermi_level_with_spin_orbit_per_eV_per_atom": 0.28, "dimensions_of_bonding": 3, "is_polar": true, "nearest_neighbours_Å": {"Cu–O": 1.83, "Cm–O": 2.41, "Sr–O": 2.72, "Ba–O": 2.73}, "neighbours": {"Ba": "10 O at 2.73 to 3.01 Å", "Sr": "10 O at 2.72 to 2.91 Å", "Cu1": "4 O (1 at 1.83, 1 at 1.85 and 2 at 1.95 Å) [CuO₄ square]", "Cu2": "5 O (2 at 1.92, 2 at 1.96 and 1 at 2.09 Å) [CuO₅ square pyramid]", "Cu3": "5 O (2 at 1.92, 2 at 1.96 and 1 at 2.26 Å) [CuO₅ square pyramid]", "Cm": "8 O at 2.41 to 2.45 Å [CmO₈ cube]", "O1 and O4": "2 Cu at 1.92 to 1.96 Å (164 to 166° apart), 2 Cm at 2.43 to 2.45 Å and 2 Sr at 2.86 to 2.91 Å", "O2 and O5": "2 Cu at 1.92 to 1.96 Å (163 to 164° apart), 2 Cm at 2.41 to 2.44 Å and 2 Ba at 2.97 to 3.01 Å", "O3": "2 Cu at 1.95 Å (175° apart), 2 Sr at 2.73 Å and 2 Ba at 2.89 Å", "O6": "2 Cu at 1.85 and 2.26 Å (180° apart) and 4 Ba at 2.73 Å", "O7": "2 Cu at 1.83 and 2.09 Å (180° apart) and 4 Sr at 2.72 Å"}, "shortest_distances_of_other_pairs_Å": {"Cu–Cm": 3.24, "Sr–Cu": 3.31, "Ba–Cu": 3.38, "Cu–Cu": 3.53, "Sr–Cm": 3.66, "Ba–Cm": 3.78, "Ba–Ba": 3.79, "Sr–Sr": 3.79, "Cm–Cm": 3.79}, "lowest_mixture_of_other_formulas": [{"formula": "Ba2Cu4CmO8", "space_group": "Cmmm", "share_of_atoms": 0.385, "formation_energy_eV_per_atom": -1.843, "structure_is_by_analogy": true}, {"formula": "SrCuO2", "space_group": "Cmcm", "share_of_atoms": 0.308, "formation_energy_eV_per_atom": -1.941, "structure_is_from": "the Materials Project"}, {"formula": "Cu2CmO4", "space_group": "I4_1/a", "share_of_atoms": 0.179, "formation_energy_eV_per_atom": -1.792, "structure_is_by_analogy": true}, {"formula": "BaCmO3", "space_group": "Imma", "share_of_atoms": 0.128, "formation_energy_eV_per_atom": -3.057, "structure_is_by_analogy": true}], "energy_above_that_mixture_meV_per_atom": 21}, "structure": {"cell": {"a": 3.793, "b": 3.889, "c": 11.573}, "sites": [["Ba", "1a", 0, 0, 0], ["Sr", "1a", 0, 0, 0.3576], ["Cu", "1d", 0.5, 0.5, 0.1817], ["Cu", "1d", 0.5, 0.5, 0.5212], ["Cu", "1d", 0.5, 0.5, 0.8264], ["Cm", "1a", 0, 0, 0.6737], ["O", "1b", 0, 0.5, 0.545], ["O", "1b", 0, 0.5, 0.8013], ["O", "1c", 0.5, 0, 0.1884], ["O", "1c", 0.5, 0, 0.5423], ["O", "1c", 0.5, 0, 0.8029], ["O", "1d", 0.5, 0.5, 0.0217], ["O", "1d", 0.5, 0.5, 0.3403]], "relaxed_in": "r²SCAN", "before_relaxation": {"source": "a guess, made by putting other elements into another crystal's structure, with its cell estimated from like compounds, by learned potentials and a fit to DFT's volumes", "space_group": "Pmm2", "cell": {"a": 3.752, "b": 3.867, "c": 11.595}, "sites": [["Ba", "1a", 0, 0, 0], ["Sr", "1a", 0, 0, 0.3564], ["Cu", "1d", 0.5, 0.5, 0.1815], ["Cu", "1d", 0.5, 0.5, 0.5186], ["Cu", "1d", 0.5, 0.5, 0.828], ["Cm", "1a", 0, 0, 0.6734], ["O", "1b", 0, 0.5, 0.5477], ["O", "1b", 0, 0.5, 0.7992], ["O", "1c", 0.5, 0, 0.1905], ["O", "1c", 0.5, 0, 0.5417], ["O", "1c", 0.5, 0, 0.8028], ["O", "1d", 0.5, 0.5, 0.022], ["O", "1d", 0.5, 0.5, 0.3397]]}}, "notes_on_the_results": {"notes": ["One compound that might be among its lowest competing phases, Ba₈Sr₂Cu₁₅Cm₅O₃₅ (structure by analogy, space group Pmm2, with 65 atoms in its primitive cell), went uncalculated, so the energy above the hull may be too low.", "Through its 10 O, Ba shares faces with 4 Ba, 4 Cu and 1 Cm, edges with 1 Sr and 4 Cu, and corners with 4 Ba, 2 Sr and 4 Cm. Through its 10 O, Sr shares faces with 4 Sr, 4 Cu and 1 Cm, edges with 1 Ba and 4 Cu, and corners with 2 Ba, 4 Sr and 4 Cm. Through its 4 O, Cu1 shares edges with 4 Ba and 4 Sr, and corners with 4 Cu (Cu–O–Cu 175 to 180°). Through its 5 O, Cu2 shares faces with 4 Sr, edges with 4 Cm, and corners with 5 Cu (Cu–O–Cu 164 to 180°). Through its 5 O, Cu3 shares faces with 4 Ba, edges with 4 Cm, and corners with 5 Cu (Cu–O–Cu 163 to 180°). Through its 8 O, Cm shares faces with 1 Ba and 1 Sr, edges with 8 Cu and 4 Cm, and corners with 4 Ba and 4 Sr.", "The formation energy is relative to bcc Ba, fcc Sr (ferromagnetic in r²SCAN, unlike the real metal; the moments lower that metal by about 8 meV per Sr atom), fcc Cu, antiferromagnetic distorted double hcp Cm and O₂ molecules.", "The relaxed crystal is itself among the listed phases, one built by analogy with a form of BaSrSmCu₃O₇."]}, "run_times": {"relaxation_and_ground_state": ["r²SCAN single point, 8 runs (13 atoms, spin-polarised): from 61 s (50 k-points) to 3.4 min (144 k-points, light settings) on 4 vCPUs, summing to 18 min.", "r²SCAN single point, 9 runs (spin-polarised): from 33 s (26 atoms, 72 k-points, light settings) to 2.4 min (13 atoms, 486 k-points) on 16 vCPUs, summing to 11 min.", "r²SCAN relaxation, 2 runs (spin-polarised): 5.8 min (13 atoms, 240 k-points, 8 steps) and 24 min (26 atoms, 300 k-points, 7 steps) on 16 vCPUs (Intel Xeon).", "r²SCAN single point with band energies (26 atoms, 300 k-points, bands at 186 k-points, spin-polarised): 12 min on 16 vCPUs (Intel Xeon).", "r²SCAN single point with density of states (26 atoms, 64 k-points, 512-point k-mesh for the density of states, spin-polarised): 4.8 min on 16 vCPUs (Intel Xeon).", "r²SCAN+SOC single point with density of states (26 atoms, 64 k-points, 512-point k-mesh for the density of states): 44 min on 16 vCPUs (Intel Xeon).", "Together these used 28 vCPU-hours."]}}